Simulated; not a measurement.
{"formula": "RbV3O6(SeO3)2", "space_group": "P6_3", "property": "refractive index and optical absorption", "method": {"name": "r²SCAN by independent particles, moved to HSE06's gap, without excitons, local fields, phonons or spin–orbit coupling", "program": "dft", "known_error": "In our tests on 54 crystals with direct gaps over 1.2 eV, it missed the refractive index measured below the gap by 3% on average, while Abbe numbers were about a quarter too high, and absorption near the edge was often only half the measured."}, "notes": ["The onsets share the error of HSE06's gap. In our tests on 35 oxides of early transition metals to which it gave over 4 eV, HSE06's gap was always wider than the measured one, mostly an edge of absorption, by 1.0 eV on average.", "The remaining notes are on the crystal's structure and ground state.", "In a chromate or an alkali metal's vanadate, the gap in r²SCAN can be too wide, as four were by 15 to 23% in our tests."], "structure": {"cell": {"a": 7.095, "c": 11.555}, "sites": [["Rb", "2b", "1/3", "2/3", 0.0123], ["V", "6c", 0.122, 0.3334, 0.6868], ["Se", "2a", 0, 0, 0.4075], ["Se", "2b", "1/3", "2/3", 0.4622], ["O", "6c", 0.0811, 0.5386, 0.7129], ["O", "6c", 0.1183, 0.8668, 0.8434], ["O", "6c", 0.1228, 0.8705, 0.1547], ["O", "6c", 0.199, 0.7832, 0.525]], "relaxed_in": "r²SCAN", "starting_structure": "a measured one from the Crystallography Open Database"}, "values": {"refractive_index_at_long_wavelengths": 2.09, "electronic_permittivity": 4.38, "refractive_index_at_589_nm": 2.17, "refractive_index_at_589_nm_by_polarisation": {"across c": 2.27, "along c": 1.96}, "birefringence_at_long_wavelengths": 0.275, "birefringence_at_589_nm": 0.308, "abbe_number": 19, "onset_of_direct_absorption_at_1_per_μm_eV": 4.18, "onset_above_band_gap_eV": 0.14, "onset_of_direct_absorption_at_10_per_μm_eV": 4.52, "direct_absorption_at_589_nm_per_μm": 0, "efficiency_of_an_ideal_solar_cell_0.5_μm_thick_by_direct_absorption_percent": 0.0}, "ground_state": {"method": "r²SCAN", "program": "dft", "energy_above_hull_meV_per_atom": 0, "magnetic_order": "none"}, "notes_on_the_results": {"notes": ["Every transition is moved up by 1.21 eV, which makes the least direct gap 4.09 eV, as in HSE06. The band gap in HSE06 is 4.04 eV, and without phonons nothing is absorbed between the two.", "The transition across r²SCAN's least direct gap, at M, is forbidden or nearly so: its Kane energy 2|p|²/m is under 0.01 eV. The first transition at that point whose mean Kane energy is 1 eV or more lies 0.79 eV higher.", "Some polarisation reaches 1 per μm at 4.17 eV, and at 4.43 eV all of them do, a spread of 0.26 eV. By axis, it is first reached at 4.17 eV across c and 4.43 eV along c.", "Up to 11 eV, the mean ε₂, smoothed by 0.1 eV, has peaks of 8.2 at 5.2 eV, 4.6 at 7.4 eV and 3.9 at 9.3 eV."]}, "run_times": {"this_property": ["HSE06 single point with band energies (36 atoms, 32 k-points, bands at 2 k-points): 2.1 min on 16 vCPUs (AMD EPYC).", "r²SCAN single point with independent-particle optics, 2 runs (36 atoms, 48 k-points): 57 s (1 k-point for the optics, 87 empty bands) and 29 min (138 empty bands, k·p interpolation between the k-points) on 4 vCPUs (AMD EPYC).", "Together these used 2.6 vCPU-hours."]}}